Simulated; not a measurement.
{"formula": "Cs2CaThS4", "space_group": "P2/m", "property": "relaxed structure and formation energy", "method": {"name": "r²SCAN+rVV10", "program": "our DFT code"}, "notes": ["A learned potential took the relaxation's first steps, and DFT finished it. No distortion of lower symmetry was looked for, except any that an order of spins or orbitals brings, so the crystal may be unstable against one.", "The values with spin–orbit coupling rest on a further run, with no atom moved. All the others leave it out. In our tests on ThN and ThTe, the coupling raised the formation energy by 0.01 eV per atom in our DFT code, but by 0.06 and 0.03 in VASP.", "The hull is built from a list of measured and predicted phases of these elements, in the same method. Most of those were relaxed by a learned potential and then loosely by DFT, which in a few left the potential's cell as it was.", "In our tests the cohesive energies of Th to Cm missed by up to 1 eV per atom.", "A label such as Cs1 counts that element's sites, in the structure's order.", "The formation energy is relative to bcc Cs, fcc Ca, fcc Th and orthorhombic S₈.", "Our list of phases has no other structure of this formula, so none was compared.", "Thorium has no stable isotope, so this crystal is radioactive.", "The gap in r²SCAN+rVV10 is typically 20 to 30% too narrow, by our tests."], "values": {"formation_energy_eV_per_atom": -2.081, "energy_above_hull_meV_per_atom": 0, "cohesive_energy_eV_per_atom": 4.88, "band_gap_eV": 2.42, "gap_is_direct": false, "least_direct_gap_eV": 2.55, "density_g_per_cm3": 4.53, "volume_Å3_per_atom": 30.55, "magnetic_order": "none", "formation_energy_with_spin_orbit_eV_per_atom": -2.081, "band_gap_with_spin_orbit_eV": 2.42, "least_direct_gap_with_spin_orbit_eV": 2.51, "dimensions_of_bonding": 3, "is_polar": false, "nearest_neighbours_Å": {"Th–S": 2.76, "Ca–S": 2.88, "Cs–S": 3.45}, "neighbours": {"Cs1": "6 S (4 at 3.51 and 2 at 3.55 Å)", "Cs2": "6 S (2 at 3.45 and 4 at 3.48 Å)", "Ca": "6 S at 2.88 Å [CaS₆ octahedron, angles 84 to 96°]", "Th": "6 S (2 at 2.76 and 4 at 2.83 Å) [ThS₆ octahedron, angles 83 to 97°]", "S1": "1 Th at 2.76 Å, 2 Ca at 2.88 Å and 3 Cs (2 at 3.48 and 1 at 3.55 Å)", "S2": "2 Th at 2.83 Å, 1 Ca at 2.88 Å and 3 Cs (1 at 3.45 and 2 at 3.51 Å)"}, "lowest_mixture_of_other_formulas": [{"formula": "Cs2ThS3", "space_group": "C2/m", "share_of_atoms": 0.75, "formation_energy_eV_per_atom": -1.94, "structure_is_by_analogy": true}, {"formula": "CaS", "space_group": "Fm-3m", "share_of_atoms": 0.25, "formation_energy_eV_per_atom": -2.485, "structure_is_from": "the Materials Project"}], "energy_above_that_mixture_meV_per_atom": -5}, "structure": {"cell": {"a": 7.199, "b": 4.229, "c": 8.391, "beta": 106.92}, "sites": [["Cs", "1a", 0, 0, 0], ["Cs", "1e", 0.5, 0.5, 0], ["Ca", "1f", 0, 0.5, 0.5], ["Th", "1g", 0.5, 0, 0.5], ["S", "2m", 0.2393, 0, 0.6848], ["S", "2n", 0.2784, 0.5, 0.313]], "relaxed_in": "r²SCAN+rVV10", "before_relaxation": {"source": "a calculated one from the Alexandria database", "space_group": "P2/m", "cell": {"a": 7.304, "b": 4.279, "c": 8.432, "beta": 107.14}, "sites": [["Cs", "1a", 0, 0, 0], ["Cs", "1e", 0.5, 0.5, 0], ["Ca", "1f", 0, 0.5, 0.5], ["Th", "1g", 0.5, 0, 0.5], ["S", "2m", 0.2406, 0, 0.6826], ["S", "2n", 0.2814, 0.5, 0.315]]}}, "notes_on_the_results": {"notes": ["Through its 6 S, Ca shares edges with 2 Ca and 4 Th. Through its 6 S, Th shares edges with 4 Ca and 2 Th. That count leaves out Cs.", "The relaxed crystal is itself among the listed phases, one from Alexandria.", "No moments survive from a start with parallel spins.", "The band gap is indirect, from the zone-boundary point k = (0.5, 0, −0.5) to Γ. The least direct gap lies at Γ. Here k is in the reciprocal axes of the conventional cell."], "on_the_method": {"known_error": "On compounds with a large volume per atom in our tests, it missed measured formation enthalpies by 0.06 eV per atom and volumes by 1.7% on average. Its competing phases and elements may have used any of our builds. Put on one zero, their energies agreed within 0.13 meV per atom in nine of ten, but about one magnetic run in fifty ended in another state."}}, "run_times": {"relaxation_and_ground_state": ["The learned potential PET-MAD, first guess at the structure, which DFT may not use (8 atoms): 11 s on 4 vCPUs (Intel Xeon).", "Our DFT code, r²SCAN+rVV10 single point, 3 runs (8 atoms): from 7 s (32 k-points) to 16 s (168 k-points) on 4 vCPUs, summing to 34 s.", "Our DFT code, r²SCAN+rVV10 relaxation (8 atoms, 36 k-points, 5 steps): 17 s on 4 vCPUs (AMD EPYC).", "Our DFT code, r²SCAN+rVV10 single point with band energies (8 atoms, 36 k-points, bands at 100 k-points): 7 s on 16 vCPUs (AMD EPYC).", "Our DFT code, r²SCAN+rVV10 single point with band energies (8 atoms, 36 k-points, bands at 20 k-points): 11 s on 4 vCPUs (Intel Xeon).", "Our DFT code, r²SCAN+rVV10+SOC single point with band energies (8 atoms, 32 k-points, bands at 11 k-points): 6 s on 16 vCPUs (AMD EPYC).", "Together these used 8.3 vCPU-minutes."]}}